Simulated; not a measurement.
{"formula": "Ba3ZnNb2O9", "space_group": "P-3m1", "property": "surface energy and band edges", "of": {"face": "(1 0 -1 0)", "terminations": ["half a plane of BaZnO, with 2 O at 0.86 Å beneath it as cut", "half a plane of BaZnO, with 2 O at 0.86 Å beneath it as cut"]}, "method": {"name": "r²SCAN on a slab, with HSE06 for the band edges that are marked so", "program": "dft", "known_error": "In our tests on ten faces, ionisation energies were on average 0.4 eV off in HSE06 and 0.8 in r²SCAN, and up to 1.1 and 1.7 too low (MgO), and seven faces' affinities 0.3 and 0.4 eV off on average, and up to 0.9 and 1.2; the surface energy is untested."}, "notes": ["The cut leaves half of one plane on each side, and a face that ends in a whole plane can have very different values.", "The cut breaks 26.7 Ba–O (2.88 to 2.91 Å), 7.3 Zn–O (2.13 Å) and 2.4 Nb–O (2.09 Å) bonds per nm², for the two new faces together.", "The slab's two sides end in the same planes, but their atoms may lie differently, so its energy and stress are their means, and any pair of numbers has one for each.", "The slab is bare and stoichiometric. A learned potential (PET-OMat) chose its cut and starting positions, from which r²SCAN relaxed it, with its middle held. A reconstruction may have been missed.", "The remaining notes are on the crystal's structure and ground state.", "In a wide-gap oxide of Ti, V, Nb, Ta, Mo or W, the gap in r²SCAN is typically 0 to 15% below the measured edge of absorption, by our tests."], "caution": "Some of these results are doubtful; see the notes after them.", "values": {"mean_surface_energy_J_per_m2": 1.04, "ionisation_energy_eV": [5.22, 5.22], "electron_affinity_eV": [1.86, 1.86], "ionisation_energy_hse06_eV": [5.92, 5.93], "electron_affinity_hse06_eV": [1.57, 1.57], "mean_tensile_surface_stress_averaged_over_directions_N_per_m": 0.0, "outer_atoms_move_out_from_slab_middle_A": [{"Ba": -0.07, "Zn": -0.56, "O": -0.3}, {"Zn": -0.56, "O": -0.3, "Ba": -0.07}]}, "structure": {"cell": {"a": 5.789, "c": 7.11}, "sites": [["Ba", "1a", 0, 0, 0], ["Ba", "2d", "1/3", "2/3", 0.3352], ["Zn", "1b", 0, 0, 0.5], ["Nb", "2d", "1/3", "2/3", 0.8227], ["O", "3e", 0.5, 0, 0], ["O", "6i", 0.1722, 0.8278, 0.6757]], "relaxed_in": "r²SCAN", "starting_structure": "a calculated one from the Materials Project", "slab": {"atoms": 120, "thickness_A": 20.1, "surface_cell": {"a": 7.11, "b": 11.58, "gamma": 90.0}}}, "ground_state": {"method": "r²SCAN", "program": "dft", "energy_above_hull_meV_per_atom": 0, "magnetic_order": "none"}, "notes_on_the_results": {"notes": ["Relaxing moves O atoms by up to 2.4 Å, so the values are of a face that has rearranged, and may no longer end as it was cut."]}, "run_times": {"this_property": ["The learned potential PET-OMat, first guess at the structure, which DFT may not use (15 atoms): 9 s on 4 vCPUs (Intel Xeon).", "The learned potential PET-OMat, screening and relaxations of candidate slabs, 3 runs (at most 128 atoms): from 58 s (1 face) to 10 min (12 faces) on 16 vCPUs, summing to 15 min.", "r²SCAN relaxation in a fixed cell, 6 runs (6 k-points, cell with vacuum): from 28 s (60 atoms, 7 steps) to 2.5 min (120 atoms, 9 steps) on 16 vCPUs (AMD EPYC), summing to 7.9 min.", "r²SCAN single point, 5 runs: from 21 s (30 atoms, 32 k-points) to 74 s (60 atoms, 8 k-points, cell with vacuum) on 4 vCPUs, summing to 3.4 min.", "r²SCAN single point, 8 runs (cell with vacuum): from 17 s (60 atoms, 6 k-points) to 1.9 min (120 atoms, 6 k-points) on 16 vCPUs (AMD EPYC), summing to 7.4 min.", "r²SCAN single point with band energies, 3 runs (cell with vacuum): from 90 s (90 atoms, 8 k-points, bands at 18 k-points) to 3.6 min (120 atoms, 6 k-points, bands at 17 k-points) on 16 vCPUs (AMD EPYC), summing to 7.6 min.", "r²SCAN single point with band energies (15 atoms, 36 k-points, bands at 1 k-point): 8 s on 4 vCPUs (AMD EPYC).", "HSE06 single point with band energies (15 atoms, 36 k-points, bands at 2 k-points): 14 s on 16 vCPUs (AMD EPYC).", "HSE06 single point, 2 runs (60 atoms, cell with vacuum): 15 min (3 k-points) and 18 min (6 k-points) on 16 vCPUs (AMD EPYC).", "HSE06 single point (90 atoms, 4 k-points, cell with vacuum): 52 min on 32 vCPUs (AMD EPYC).", "Together these used 47 vCPU-hours.", "These runs were for 3 cuts of its faces together."]}}